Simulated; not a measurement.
{"formula": "La3Fe2Cr2CmO12", "space_group": "Pmm2", "property": "refractive index and optical absorption", "method": {"name": "r²SCAN+U by independent particles, moved to HSE06's gap, without excitons, local fields, phonons or spin–orbit coupling", "program": "dft", "known_error": "We have no test on magnets, and in our tests on 54 other crystals with direct gaps over 1.2 eV, it missed the refractive index measured below the gap by 3% on average."}, "notes": ["The onsets share the error of HSE06's gap. We have no test on such magnets, and in our tests on four magnetic dioxides of actinides HSE06 missed the measured gap by 0.3 eV on average.", "The remaining notes are on the crystal's structure and ground state.", "Nearly all the compounds of Cm from which the hull is built are copies of like elements' compounds, so a missing competing phase is likelier than usual.", "In our tests on oxides, the gap in r²SCAN with a U missed measured ones by 0.5 eV on average, and was about as often too wide as too narrow.", "r²SCAN+U can choose the wrong magnetic order, or give one to a crystal that really has none."], "caution": "The crystal's structure or ground state is in some doubt; see the notes after the results.", "structure": {"cell": {"a": 3.948, "b": 7.744, "c": 7.743}, "sites": [["La", "1a", 0, 0, 0], ["La", "1a", 0, 0, 0.4967], ["La", "1b", 0, 0.5, 0.0056], ["Fe", "2h", 0.5, 0.2516, 0.7479], ["Cr", "2h", 0.5, 0.2512, 0.2532], ["Cm", "1b", 0, 0.5, 0.5004], ["O", "1c", 0.5, 0, 0.1995], ["O", "1c", 0.5, 0, 0.8017], ["O", "1d", 0.5, 0.5, 0.3074], ["O", "1d", 0.5, 0.5, 0.6919], ["O", "2g", 0, 0.2542, 0.7482], ["O", "2g", 0, 0.2543, 0.2551], ["O", "2h", 0.5, 0.3011, 0.0035], ["O", "2h", 0.5, 0.1956, 0.4981]], "relaxed_in": "r²SCAN+U (U = 2.5 eV on Fe and 1 eV on Cr)", "starting_structure": "a guess, made by putting other elements into another crystal's structure, with its cell estimated from like compounds, by learned potentials and a fit to DFT's volumes"}, "values": {"refractive_index_at_long_wavelengths": 2.24, "electronic_permittivity": 5.03, "refractive_index_at_589_nm": 2.31, "refractive_index_at_589_nm_by_polarisation": {"along a": 2.34, "along b": 2.29, "along c": 2.3}, "birefringence_at_long_wavelengths": 0.049, "birefringence_at_589_nm": 0.052, "abbe_number": 24, "onset_of_direct_absorption_at_1_per_μm_eV": 3.66, "onset_above_band_gap_eV": 0.12, "onset_of_direct_absorption_at_10_per_μm_eV": 3.84, "direct_absorption_at_589_nm_per_μm": 0, "efficiency_of_an_ideal_solar_cell_0.5_μm_thick_by_direct_absorption_percent": 0.7}, "ground_state": {"method": "r²SCAN+U", "program": "dft", "energy_above_hull_meV_per_atom": 46, "magnetic_order": "antiferromagnetic"}, "notes_on_the_results": {"notes": ["Every transition is moved up by 1.20 eV, which makes the least direct gap 3.59 eV, as in HSE06. The band gap in HSE06 is 3.54 eV, and without phonons nothing is absorbed between the two.", "The transition across r²SCAN+U's least direct gap is forbidden or nearly so: its Kane energy 2|p|²/m is under 0.01 eV. The first transition at that point whose mean Kane energy is 1 eV or more lies 2.11 eV higher.", "The polarisations' onsets lie close together: their spread, from where one reaches 1 per μm to where all do, is 0.07 eV.", "Up to 11 eV, the mean ε₂, smoothed by 0.1 eV, has peaks of 1.2 at 3.9 eV, 5.3 at 5.5 eV, 5.6 at 7.5 eV and 6.1 at 8.8 eV.", "In a magnet one shift for all transitions is crude, and those within an ion's own shell, which colour many such crystals, are missing. Its magnetic order, with its orbitals, has less symmetry than the given structure, and so adds to any difference between polarisations. Domains, or warmth, would average that part out. If p, d or f levels of Cm form a band edge, spin–orbit coupling mixes them, which can brighten a weak or forbidden transition, though not one that parity forbids. r²SCAN+U misplaces the f levels of La and Cm, so the transitions from or to them are unreliable.", "The remaining notes are on the crystal's structure and ground state.", "The crystal's relaxation moved far from the starting structure."]}, "run_times": {"this_property": ["HSE06 single point with band energies (40 atoms, 3×3×3 k-mesh, bands at 6 k-points, spin-polarised): 21 min on 32 vCPUs (Intel Xeon).", "r²SCAN+U single point with independent-particle optics, 2 runs (40 atoms, 90 k-points, spin-polarised): 6.6 min (1 k-point for the optics, 191 empty bands) and 2.9 h (244 empty bands, k·p interpolation between the k-points) on 16 vCPUs (Intel Xeon).", "Together these used 59 vCPU-hours."]}}